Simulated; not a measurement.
{"material": "amorphous SiO₂/largely crystalline HfO₂ with an oxide layer of 50% Ga and 50% Ti", "family": "dipole layers between amorphous silica and largely crystalline hafnia", "design": {"dopant": "Ga", "codopant": "Ti", "share": 50}, "added_cations_1e14_per_cm2": {"Ga": 3.63, "Ti": 3.63}, "method": "Learned potentials made this structure. NEP89 quenched the two films, and PET-MAD relaxed them, and then, with every mass set to 25 u, melted the middle of the stack at 5000 K, held it at 3200 K for 4.5 ps, cooled it to 1400 K in 9 ps and then to 100 K, and relaxed it. r²SCAN at 500 eV (PAW, Γ point, dipole correction) then relaxed it for up to 12 steps, towards 0.12 eV/Å. Atoms tagged 0 stayed where the potentials put them, and those tagged 2 moved as one body. The undoped stacks' and crystalline oxides' values were calculated beforehand in the DFT code, with the same PAW files. A threshold shift is the vacuum step of a blank, which is the same stack with a layer of HfO₂, less this stack's.", "check_against_measurements": "This method missed its check: for six elements, differences between mean shifts were 0.32 V off, where 0.25 was allowed and predicting no change gives 0.44. That supports a large change's direction, and not its size. The other quantities are unchecked. No measured shift was compared for Ga. Measured with Ti alone, in other stacks: about +0.25 V for 1 nm of its oxide (Maeng et al., Applied Physics Letters 96, 082905, 2010).", "limits": "There is no silicon channel, gate metal or fixed charge, and the layer was put at the interface by hand. The potentials have no explicit long-range electrostatics. PET-MAD's energies favour large dipoles more than r²SCAN's do, so it probably exaggerates differences between layers. The slab's free faces can set its gap. The melt's height is fixed by an assumed volume for each oxide, which the added thickness mostly repeats.", "note": "This is one small glass. Its step scatters from glass to glass by 0.6 to 1.2 V, depending on the layer, so only the mean of many is a prediction. A state's shares are as the DFT code divides it among the atoms, and another division would give other shares.", "zero_of_the_shifts": "The blank only adds HfO₂ to HfO₂, which should shift nothing, yet its vacuum step lies 0.26 ± 0.05 V from that of the stack with no layer, for an unknown cause. So the zero of these shifts is unsure by about that much, and those from the blank were mostly more negative than the measured ones.", "threshold_shift_of_all_cells_V": {"mean": 0.102, "standard_error": 0.063, "cells": 127, "mean_from_the_stack_with_no_layer": 0.364}, "r2SCAN": {"vacuum_step_hafnia_less_silica_eV": -2.308, "slab_gap_eV": 2.705, "highest_filled_state_shares": {"Si": 0.01, "O": 0.95, "Hf": 0.01, "Ti": 0.01, "Ga": 0.02}, "lowest_empty_state_shares": {"Si": 0.0, "O": 0.19, "Hf": 0.01, "Ti": 0.77, "Ga": 0.02}, "threshold_shift_V": 0.703, "largest_force_left_eV_per_angstrom": 0.113, "dopants": {"Ga": {"effective_coordination_number": 4.33, "oxygen_bond_angstrom": 1.872, "share_of_its_oxygens_on_Si": 0.24, "share_of_its_oxygens_on_Hf": 0.59}, "Ti": {"effective_coordination_number": 4.52, "oxygen_bond_angstrom": 1.889, "share_of_its_oxygens_on_Si": 0.31, "share_of_its_oxygens_on_Hf": 0.56}}, "Si_O_Si_bridges": 42, "oxygens_on_one_Si": 12, "O_O_bonds": 0}, "structure_from_the_learned_potentials": {"cell_angstrom": [10.5, 10.5, 29.0], "elements": "Si Si O O Si O O Si O Si Si Si O O O O Si Si O O O O Si O O O O O Si O Si O O O O O Si O Si O Si O O O O O O O O O Si O Si Si Si Si O Si O O O O O Si Si O O O O O O Si O Hf O Hf O O O O O O O O O Hf O Hf Hf O O O O O O Hf Hf O Hf Hf O O O O O O Hf Hf O Hf Hf Hf O O Hf O Hf O O Hf O Hf O O Hf Hf O Hf O O O O O O Hf O O O O Hf O Hf O O Ti O O O O O O Ga Ti O Ti Ga O Ga O O O O Ti O O Ga", "tags": "0110000100011010001011010101101001010110101110000001011100011110110101012221211111212112122112121111211222211121222122222222121122211122112211111111111111111111111111", "positions_angstrom": [[4.136, 7.156, 6.439], [7.312, 9.49, 11.86], [7.714, 2.772, 11.297], [8.192, 3.64, 8.757], [0.783, 10.255, 6.091], [3.46, 0.611, 9.123], [5.888, 6.121, 8.657], [4.383, 5.348, 12.55], [10.328, 5.417, 8.036], [1.398, 2.364, 6.584], [1.23, 7.497, 6.01], [5.486, 8.045, 13.872], [2.004, 8.297, 11.75], [1.045, 3.868, 6.16], [3.006, 2.742, 10.512], [9.166, 0.664, 8.956], [3.33, 0.616, 7.515], [4.938, 7.411, 9.054], [4.475, 4.275, 13.723], [4.761, 0.127, 6.976], [5.751, 1.804, 12.77], [5.284, 6.631, 13.093], [5.347, 4.935, 7.635], [3.182, 0.375, 11.828], [4.253, 4.158, 8.544], [4.575, 0.517, 15.584], [7.31, 9.97, 7.192], [1.463, 6.503, 9.916], [0.623, 8.571, 15.078], [4.71, 5.647, 6.32], [8.767, 6.844, 10.952], [0.608, 2.029, 7.965], [0.932, 1.259, 5.455], [1.081, 0.881, 10.269], [3.703, 7.352, 7.998], [4.874, 4.629, 11.147], [5.804, 9.42, 7.26], [5.515, 2.333, 10.082], [10.064, 6.005, 13.652], [8.168, 1.87, 6.81], [10.446, 1.629, 9.396], [9.794, 10.191, 6.687], [8.566, 10.159, 12.712], [6.835, 0.22, 10.919], [2.885, 5.871, 12.152], [0.265, 6.257, 5.566], [1.03, 7.616, 7.639], [5.348, 8.243, 6.192], [2.071, 10.156, 7.109], [5.714, 8.797, 8.764], [7.937, 3.423, 7.184], [10.041, 2.948, 10.279], [8.584, 0.428, 7.434], [2.693, 1.115, 10.485], [4.38, 3.505, 10.065], [2.575, 7.003, 11.009], [6.418, 3.913, 7.007], [10.377, 4.962, 6.473], [2.784, 7.264, 5.582], [4.112, 7.34, 10.444], [9.684, 9.391, 15.101], [8.406, 5.265, 10.735], [8.858, 3.623, 16.406], [0.256, 6.779, 8.804], [6.429, 1.767, 11.303], [8.828, 5.465, 14.622], [2.973, 2.084, 6.886], [9.524, 7.388, 9.618], [0.846, 8.879, 5.24], [9.643, 6.775, 12.308], [8.918, 4.305, 6.229], [8.586, 3.696, 10.303], [3.515, 0.252, 23.696], [10.135, 7.25, 22.233], [6.001, 2.001, 21.933], [8.255, 5.608, 19.696], [5.998, 5.5, 21.94], [4.105, 7.207, 19.953], [9.494, 9.235, 18.07], [7.313, 3.779, 19.642], [4.825, 1.858, 18.22], [10.233, 1.898, 18.226], [0.749, 8.998, 21.94], [1.157, 8.292, 16.572], [0.747, 5.501, 21.946], [0.232, 7.316, 18.128], [7.234, 7.27, 19.791], [2.222, 2.001, 23.325], [4.791, 2.447, 14.379], [8.763, 3.749, 23.701], [8.724, 2.006, 21.737], [4.358, 4.973, 17.876], [2.188, 3.399, 19.18], [3.477, 2.007, 21.741], [4.7, 0.112, 20.056], [10.134, 3.75, 22.23], [3.477, 1.955, 19.687], [1.562, 5.791, 18.535], [0.502, 3.835, 18.219], [8.642, 2.02, 19.617], [5.999, 8.999, 21.938], [7.372, 0.373, 20.012], [9.896, 3.754, 20.045], [3.475, 8.998, 21.744], [3.513, 3.75, 23.699], [8.721, 5.499, 21.744], [2.221, 5.499, 23.33], [3.373, 9.037, 19.529], [1.72, 9.605, 14.421], [8.23, 9.016, 19.7], [2.22, 8.998, 23.328], [0.622, 0.022, 18.445], [8.763, 0.253, 23.691], [8.762, 7.25, 23.703], [7.47, 8.998, 23.326], [1.879, 0.521, 16.783], [10.138, 0.25, 22.224], [6.322, 3.749, 23.751], [3.472, 5.499, 21.743], [7.472, 2.001, 23.321], [3.512, 7.249, 23.698], [4.887, 0.251, 22.226], [6.324, 0.252, 23.751], [1.072, 3.748, 23.757], [3.347, 5.37, 19.464], [7.47, 5.499, 23.328], [5.952, 3.09, 16.015], [5.828, 3.702, 18.126], [1.074, 0.251, 23.751], [1.072, 7.252, 23.76], [6.322, 7.25, 23.753], [6.838, 9.401, 17.967], [9.779, 7.247, 20.0], [3.898, 9.228, 17.599], [4.884, 3.75, 22.226], [8.724, 8.996, 21.743], [4.628, 3.751, 20.1], [8.978, 7.266, 16.666], [0.75, 2.002, 21.938], [4.884, 7.248, 22.227], [9.897, 0.244, 20.131], [7.853, 8.938, 16.316], [7.778, 0.375, 15.593], [7.374, 1.853, 17.941], [8.408, 5.5, 16.504], [7.683, 8.046, 11.175], [2.901, 2.132, 14.378], [2.185, 0.446, 19.618], [0.863, 3.456, 16.192], [0.226, 4.512, 13.509], [6.501, 8.031, 15.166], [6.072, 0.477, 18.641], [9.046, 0.566, 14.189], [8.356, 2.385, 14.258], [9.907, 3.419, 14.753], [7.564, 2.206, 16.094], [9.615, 5.419, 18.056], [1.638, 1.859, 15.552], [1.454, 8.634, 19.1], [7.035, 5.373, 17.603], [4.007, 8.688, 14.257], [0.48, 7.108, 14.398], [3.396, 9.852, 15.973], [0.109, 1.599, 14.471], [6.1, 9.146, 12.857], [2.791, 9.443, 12.874]]}, "structure_after_r2SCAN": {"cell_angstrom": [10.5, 10.5, 29.0], "elements": "Si Si O O Si O O Si O Si Si Si O O O O Si Si O O O O Si O O O O O Si O Si O O O O O Si O Si O Si O O O O O O O O O Si O Si Si Si Si O Si O O O O O Si Si O O O O O O Si O Hf O Hf O O O O O O O O O Hf O Hf Hf O O O O O O Hf Hf O Hf Hf O O O O O O Hf Hf O Hf Hf Hf O O Hf O Hf O O Hf O Hf O O Hf Hf O Hf O O O O O O Hf O O O O Hf O Hf O O Ti O O O O O O Ga Ti O Ti Ga O Ga O O O O Ti O O Ga", "tags": "0110000100011010001011010101101001010110101110000001011100011110110101012221211111212112122112121111211222211121222122222222121122211122112211111111111111111111111111", "positions_angstrom": [[4.136, 7.156, 6.439], [7.231, 9.47, 11.651], [7.705, 2.741, 11.236], [8.192, 3.64, 8.757], [0.783, 10.255, 6.091], [3.46, 0.611, 9.123], [5.888, 6.121, 8.657], [4.337, 5.346, 12.48], [10.328, 5.417, 8.036], [1.398, 2.364, 6.584], [1.23, 7.497, 6.01], [5.435, 8.039, 13.689], [1.919, 8.297, 11.631], [1.045, 3.868, 6.16], [2.999, 2.738, 10.508], [9.166, 0.664, 8.956], [3.33, 0.616, 7.515], [4.938, 7.411, 9.054], [4.405, 4.289, 13.666], [4.761, 0.127, 6.976], [5.703, 1.778, 12.617], [5.274, 6.616, 12.947], [5.347, 4.935, 7.635], [3.193, 0.374, 11.787], [4.253, 4.158, 8.544], [4.466, 0.514, 15.365], [7.31, 9.97, 7.192], [1.449, 6.441, 9.891], [0.505, 8.544, 14.891], [4.71, 5.647, 6.32], [8.713, 6.852, 10.879], [0.608, 2.029, 7.965], [0.932, 1.259, 5.455], [1.072, 0.863, 10.267], [3.703, 7.352, 7.998], [4.847, 4.618, 11.104], [5.804, 9.42, 7.26], [5.513, 2.354, 9.966], [10.007, 5.982, 13.5], [8.168, 1.87, 6.81], [10.447, 1.621, 9.386], [9.794, 10.191, 6.687], [8.532, 10.129, 12.427], [6.758, 0.212, 10.731], [2.841, 5.887, 12.121], [0.265, 6.257, 5.566], [1.03, 7.616, 7.639], [5.348, 8.243, 6.192], [2.071, 10.156, 7.109], [5.714, 8.797, 8.764], [7.937, 3.423, 7.184], [10.056, 2.94, 10.275], [8.584, 0.428, 7.434], [2.677, 1.122, 10.458], [4.361, 3.496, 10.032], [2.548, 6.993, 10.954], [6.418, 3.913, 7.007], [10.377, 4.962, 6.473], [2.784, 7.264, 5.582], [4.092, 7.353, 10.434], [9.562, 9.32, 14.807], [8.441, 5.252, 10.734], [8.688, 3.528, 16.165], [0.256, 6.779, 8.804], [6.411, 1.755, 11.167], [8.756, 5.366, 14.409], [2.973, 2.084, 6.886], [9.517, 7.408, 9.587], [0.846, 8.879, 5.24], [9.553, 6.892, 12.264], [8.918, 4.305, 6.229], [8.606, 3.685, 10.286], [3.233, 0.084, 23.379], [9.853, 7.082, 21.915], [5.719, 1.833, 21.615], [7.982, 5.462, 19.381], [5.717, 5.332, 21.622], [3.855, 7.046, 19.642], [9.221, 9.119, 17.781], [7.075, 3.611, 19.366], [4.593, 1.72, 17.923], [10.022, 1.723, 17.892], [0.468, 8.83, 21.623], [0.892, 8.441, 16.457], [0.466, 5.333, 21.628], [0.008, 7.17, 17.881], [6.979, 7.133, 19.511], [1.94, 1.833, 23.007], [4.663, 2.409, 14.159], [8.482, 3.581, 23.384], [8.442, 1.838, 21.419], [4.154, 4.844, 17.567], [1.946, 3.26, 18.842], [3.195, 1.84, 21.423], [4.44, -0.031, 19.757], [9.853, 3.582, 21.912], [3.213, 1.804, 19.362], [1.339, 5.651, 18.184], [0.243, 3.688, 17.916], [8.425, 1.83, 19.303], [5.718, 8.831, 21.62], [7.105, 0.225, 19.732], [9.655, 3.576, 19.732], [3.194, 8.83, 21.426], [3.231, 3.582, 23.381], [8.44, 5.331, 21.427], [1.939, 5.331, 23.012], [3.12, 8.879, 19.248], [1.651, 9.532, 14.264], [7.961, 8.885, 19.402], [1.939, 8.831, 23.01], [0.427, -0.157, 18.067], [8.482, 0.085, 23.374], [8.48, 7.082, 23.385], [7.188, 8.831, 23.008], [1.768, 0.544, 16.528], [9.856, 0.083, 21.906], [6.04, 3.581, 23.433], [3.19, 5.331, 21.425], [7.19, 1.833, 23.004], [3.23, 7.081, 23.38], [4.606, 0.083, 21.909], [6.043, 0.084, 23.433], [0.79, 3.581, 23.439], [3.107, 5.212, 19.126], [7.188, 5.331, 23.01], [5.823, 3.015, 15.781], [5.615, 3.562, 17.853], [0.793, 0.083, 23.433], [0.79, 7.084, 23.443], [6.04, 7.083, 23.436], [6.614, 9.28, 17.662], [9.517, 7.096, 19.692], [3.695, 9.164, 17.34], [4.602, 3.582, 21.908], [8.442, 8.828, 21.425], [4.368, 3.592, 19.787], [8.83, 7.141, 16.399], [0.468, 1.834, 21.62], [4.603, 7.08, 21.909], [9.66, 0.079, 19.798], [7.772, 8.89, 16.081], [7.692, 0.305, 15.331], [7.162, 1.696, 17.656], [8.195, 5.402, 16.257], [7.563, 7.999, 11.014], [2.768, 2.121, 14.106], [1.933, 0.288, 19.288], [0.683, 3.421, 15.898], [0.129, 4.492, 13.251], [6.438, 7.957, 14.968], [5.819, 0.331, 18.338], [8.958, 0.526, 13.919], [8.236, 2.331, 14.008], [9.752, 3.396, 14.478], [7.426, 2.111, 15.835], [9.386, 5.291, 17.795], [1.509, 1.851, 15.277], [1.205, 8.461, 18.9], [6.834, 5.261, 17.387], [3.956, 8.667, 14.082], [0.44, 7.01, 14.349], [3.266, 9.853, 15.731], [-0.007, 1.551, 14.206], [6.047, 9.161, 12.698], [2.759, 9.411, 12.73]]}, "run_times": ["melt and quench of 2 cells with the learned potential PET-MAD, 64 runs (166 atoms): 3,446 to 5,649 s each on 4 vCPUs (AMD EPYC).", "r²SCAN relaxation, 128 runs (166 atoms): 92 to 744 s each on 16 vCPUs (AMD EPYC, Intel Xeon).", "HSE06 single point, 4 runs (166 atoms): 446 to 1,304 s each on 16 vCPUs (AMD EPYC, Intel Xeon)."]}